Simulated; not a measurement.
{"property": "core-level binding energies and their shifts (XPS)", "surface": "hydroxylated α-Al₂O₃(0001), with 15.3 bridging OH per nm²", "species": "Al(iBu)3 (triisobutylaluminium), adsorbed whole. Its Al is bonded to 1 O of the surface.", "structure_from": "r²SCAN+rVV10 in our DFT code relaxed it, after a search with a learned potential. It's the lowest structure found in which the adsorbate stays whole, and its reactions, which may lead lower, weren't searched for. In that functional it lies at -1.84 eV from the clean slab and the free adsorbate.", "series": ["Core levels after adsorption of compounds of Al on hydroxylated α-Al₂O₃(0001), with 15.3 bridging OH per nm², changing the ligands", "Core levels after adsorption of Al(iBu)3 on the metals, nitrides and oxides that meet in selective deposition, changing the surface"], "slab": "The slab was cut from the bulk crystal, with 4 Al–O₃–Al layers, of which the lowest is held. Each outer Al was replaced by three H. Its back is bare and relaxed. Here its cell has 50 Al, 84 O, 48 H and 12 C in all, on 1.37 nm², which makes 0.73 of the added species per nm².", "definition": "A binding energy is the energy that takes one electron out of that atom's core shell, with the other electrons relaxed and the nuclei held, as in the main line of an X-ray photoelectron spectrum (XPS). It counts from the clean face's vacuum level, with the substrate's own lines held where they are on the clean face, as spectra are aligned in practice. A measured spectrum counts from the sample's Fermi level, and so lies several eV lower, so it's the distances between the lines here, the substrate's included, that compare with one. A shift is this line less the other, so that a positive one is a higher binding energy. Its initial-state part is the change in the depth of the shell's Kohn–Sham level without a hole, and its final-state part is the rest, which is negative where the hole is better screened. Satellites, multiplets and vibrations are left out.", "method": "Plane-wave PAW DFT in VASP 6.6.1, in r²SCAN, HSE06 and PBEsol, all on that one structure, with a cutoff of 450 eV, real-space projectors, Gaussian smearing of 0.05 eV, the Γ point, and the Coulomb kernel cut off across the vacuum. The PAW files are Al_GW, O, H and C. Each energy is the difference of two self-consistent total energies, with and without the hole (ΔSCF). The hole is spherical and has no spin, and the rest of the core is frozen. The runs have no spin. The electron leaves the slab. Our own classical correction turns the thin slab, with a hole in every cell, into a thick solid with one hole. It treats the hole as a charge in a layered dielectric (after Komsa and Pasquarello, Phys. Rev. Lett. 110, 095505, 2013), whose permittivity is the slab's own answer to a field in r²SCAN. With a hole the bands' fillings are held, with few or no empty bands, so VASP's warnings of too few bands and of their order are expected. The energy is minimised until a step gains under 3 meV, or for at most 16 steps (twice, if those still gain over 30), in PBEsol from the ground state's orbitals, and then in each other functional from the last one's. That aims at the state which grows out of the ground state, though where the hole pulls an empty level down, electrons can drift into it. Charges are Bader's, from critic2, and count the hole's own. They're only a rough guide to a shift, since a hole makes its atom's basin swell, and the border between two atoms of one element moves easily. So a species' gain of Bader electrons overstates what the hole draws from the slab, most of all where its atom is bonded to the surface. A bond here is a distance within about 0.4 Å of the sum of two covalent radii.", "scale": "The calculation gives only differences, so each functional is made to match one measured line of each element, which no shift depends on: Al 2p3/2 at 72.7 eV from the Fermi level in aluminium (as given by Preobrajenski et al., 2021), with HSE06 made to match r²SCAN on AlCl3 gas instead; C 1s at 290.84 eV in CH4 gas (as given by Wang and Chong, 2025); O 1s at 539.9 eV in H2O gas (as given by Ozaki et al., 2016). ", "known_errors": "Our lab check was on OH, water and small molecules on oxides, half of them on TiO₂. r²SCAN missed 14 measured shifts between two lines of one element in one sample by 0.30 eV on average, or 11% of their mean size (HSE06 by 0.31 eV and PBEsol by 0.29 eV), and by 1.1 at most, and had the right sign in 14 of the 14 of 0.2 eV or more. It missed 4 distances between lines of unlike elements by 0.34 eV on average, or 0.16% (HSE06 by 0.26 eV and PBEsol by 0.53 eV), and by 0.5 at most. That met our own marks. It had no case like this one, with such a species on this sort of substrate, so these values' errors may be larger. The scale of Al is set in a metallic crystal, and carries over to other materials less well. On such scales r²SCAN's binding energies of gases were off from measurements by -0.1 to +0.1 eV for Sn, -1.2 to -0.3 eV for Ti, -1.1 to -0.3 eV for Cr, +0.3 to +0.4 eV for Fe and +0.2 to +0.9 eV for Co (at most 0.3%), and no other element was tested. A distance between such a line and another element's has that error too, and shifts between like compounds should be surer. On the molecules by which we chose the PAW files, r²SCAN's shifts differed on average from those of all-electron PySCF, whose whole core relaxes, by 0.15 eV for Al (6%; 6 molecules; 0.09 eV in the final-state part alone), 0.05 eV for C (1%; 10 molecules; 0.03 eV in the final-state part alone) and 0.03 eV for O (2%; 8 molecules; 0.05 eV in the final-state part alone). In tests on a few insulators and semiconductors, a line moved by 0.03 eV on average and 0.16 at most with the holes twice as far apart, at the same coverage (21 holes, in PBEsol); by 0.03 eV on average and 0.10 at most with a thicker slab (9 holes, in PBEsol); by 0.01 eV on average and 0.08 at most with a finer k-mesh (15 holes, in PBEsol); by 0.03 eV on average and 0.13 at most with a cutoff of 600 eV and exact projectors (9 holes, in r²SCAN). Between our thin slabs of one compound, the distance of the substrate's own lines from each other varies by up to about 0.4 eV (0.7 in SrTiO₃). No shift of a surface species from a free molecule was checked against measurements, and such a one also has the error of the face's vacuum level. The lines are for this coverage, and include the field of the species in the other cells. In three PBEsol tests outside metals, a quarter of the coverage moved a line by 0.14 to 0.37 eV, or 14 to 27% of the species' change to the vacuum level. A line also depends on its structure: bonds 0.02 Å shorter moved one molecule's Hf 4f by 0.22 eV.", "substrate": {"about": "Its own lines are of a hole on one atom near the clean slab's middle, which is only 4 Å under its outermost atoms, moved by their initial-state shifts to the mean of that element's atoms there.", "binding_energy_eV": {"Al 2p3/2": {"r²SCAN": 77.52, "HSE06": 77.42, "PBEsol": 77.28}, "O 1s": {"r²SCAN": 534.24, "HSE06": 534.16, "PBEsol": 534.34}}, "standard_deviation_of_those_atoms'_levels_in_r²SCAN_eV": {"Al": 0.13, "O": 0.04}, "electronic_permittivity_in_the_slab's_middle_in_r²SCAN": 3.1, "change_of_the_vacuum_level_from_the_clean_face's_in_r²SCAN_eV": 0.79}, "lines": [{"line": "Al 2p3/2", "atom": "Al1", "which_is": "Al in Al(iBu)3, bonded to 3 C, and to O of the surface", "atoms_like_it_with_itself": 1, "bond_lengths_ang": {"C": [2.01, 2.02, 2.02], "surface O": [1.95]}, "height_over_the_clean_face's_outermost_heavy_atom_ang": 2.1, "binding_energy_eV": {"r²SCAN": 76.67, "HSE06": 76.6, "PBEsol": 76.6}, "shifts": [{"from": "the substrate's own line", "eV": {"r²SCAN": -0.85, "HSE06": -0.82, "PBEsol": -0.68}, "initial-state_part_in_r²SCAN_eV": -0.68, "final-state_part_in_r²SCAN_eV": -0.17}, {"from": "free Al(iBu)3's Al bonded to 3 C", "eV": {"r²SCAN": -2.0, "HSE06": -2.05, "PBEsol": -2.05}, "initial-state_part_in_r²SCAN_eV": -1.08, "final-state_part_in_r²SCAN_eV": -0.92}], "in_r²SCAN": {"bader_charge_without_and_with_the_hole_e": [2.31, 2.33], "species'_gain_of_bader_electrons_with_the_hole": 0.16, "correction_for_the_hole's_images_already_included_eV": 2.56}}, {"line": "C 1s", "atom": "C2", "which_is": "C in Al(iBu)3, bonded to 2 H, C and Al", "atoms_like_it_with_itself": 3, "bond_lengths_ang": {"H": [1.1, 1.11], "C": [1.54], "Al": [2.02]}, "height_over_the_clean_face's_outermost_heavy_atom_ang": 2.8, "binding_energy_eV": {"r²SCAN": 287.29, "HSE06": 287.32, "PBEsol": 287.44}, "shifts": [{"from": "free Al(iBu)3's C bonded to 2 H, C and Al", "eV": {"r²SCAN": -1.65, "HSE06": -1.66, "PBEsol": -1.62}, "initial-state_part_in_r²SCAN_eV": -0.81, "final-state_part_in_r²SCAN_eV": -0.84}], "in_r²SCAN": {"bader_charge_without_and_with_the_hole_e": [-0.66, -1.32], "species'_gain_of_bader_electrons_with_the_hole": 0.09, "range_of_the_like_atoms'_initial-state_shifts_from_this_one_eV": [-0.12, 0.04], "correction_for_the_hole's_images_already_included_eV": 2.59}}, {"line": "C 1s", "atom": "C3", "which_is": "C in Al(iBu)3, bonded to H and 3 C", "atoms_like_it_with_itself": 3, "bond_lengths_ang": {"H": [1.1], "C": [1.53, 1.53, 1.54]}, "height_over_the_clean_face's_outermost_heavy_atom_ang": 2.9, "binding_energy_eV": {"r²SCAN": 288.68, "HSE06": 288.71, "PBEsol": 288.78}, "shifts": [{"from": "free Al(iBu)3's C bonded to H and 3 C", "eV": {"r²SCAN": -1.67, "HSE06": -1.67, "PBEsol": -1.67}, "initial-state_part_in_r²SCAN_eV": -0.87, "final-state_part_in_r²SCAN_eV": -0.8}], "in_r²SCAN": {"bader_charge_without_and_with_the_hole_e": [0.07, -1.05], "species'_gain_of_bader_electrons_with_the_hole": 0.07, "range_of_the_like_atoms'_initial-state_shifts_from_this_one_eV": [-0.04, 0.04], "correction_for_the_hole's_images_already_included_eV": 2.61}}, {"line": "C 1s", "atom": "C4", "which_is": "C in Al(iBu)3, bonded to 3 H and C", "atoms_like_it_with_itself": 6, "bond_lengths_ang": {"H": [1.09, 1.09, 1.09], "C": [1.53]}, "height_over_the_clean_face's_outermost_heavy_atom_ang": 4.0, "binding_energy_eV": {"r²SCAN": 288.63, "HSE06": 288.63, "PBEsol": 288.66}, "shifts": [{"from": "free Al(iBu)3's C bonded to 3 H and C (the mean of 6 such atoms, at 290.22 eV in r²SCAN, which lie from 290.04 to 290.45)", "eV": {"r²SCAN": -1.59, "HSE06": -1.6, "PBEsol": -1.59}, "initial-state_part_in_r²SCAN_eV": -0.85, "final-state_part_in_r²SCAN_eV": -0.74}], "in_r²SCAN": {"bader_charge_without_and_with_the_hole_e": [0.0, -1.1], "species'_gain_of_bader_electrons_with_the_hole": 0.07, "range_of_the_like_atoms'_initial-state_shifts_from_this_one_eV": [-0.05, 0.12], "correction_for_the_hole's_images_already_included_eV": 2.71}}, {"line": "O 1s", "atom": "O5", "which_is": "surface O bonded to H and 2 Al, and to Al of the species", "atoms_like_it_with_itself": 1, "bond_lengths_ang": {"H": [0.99], "Al": [1.9, 2.21], "species Al": [1.95]}, "hydrogen_bonds": ["donated to O, 2.05 Å from the H", "donated to O, 2.08 Å from the H"], "height_over_the_clean_face's_outermost_heavy_atom_ang": 0.2, "binding_energy_eV": {"r²SCAN": 536.27, "HSE06": 536.19, "PBEsol": 536.2}, "shifts": [{"from": "the substrate's own line", "eV": {"r²SCAN": 2.03, "HSE06": 2.04, "PBEsol": 1.86}, "initial-state_part_in_r²SCAN_eV": 1.69, "final-state_part_in_r²SCAN_eV": 0.34}], "in_r²SCAN": {"bader_charge_without_and_with_the_hole_e": [-1.56, -0.97], "correction_for_the_hole's_images_already_included_eV": 2.4}}], "agreement_of_the_functionals": {"shifts_whose_sign_they_agree_on": 6, "shifts_whose_sign_they_disagree_on": 0, "their_mean_span": "0.07 eV, or 4% of the shifts' mean size"}, "clean_face's_top_atoms'_binding_energies_in_r²SCAN_eV": ["O bonded to H and 2 Al, 0.0 Å deep: 535.89", "Al bonded to 6 O, 0.9 Å deep: 77.47", "Al bonded to 6 O, 1.2 Å deep: 77.80", "O bonded to 4 Al, 2.2 Å deep: 534.48"], "structure": {"about": "In Å, with z along the outward normal. The atoms with lines are numbered, and the rest of the species and the slab's nearest atoms follow.", "cell_ang": [[12.576, 0.0, 0.0], [-6.288, 10.891, 0.0], [0.0, 0.0, 23.0]], "atoms": ["Al1 0.00 0.00 0.00", "C2 -1.87 -0.45 0.62", "C3 -3.15 0.39 0.78", "C4 2.79 1.52 1.89", "O5 0.19 0.20 -1.93", "C -0.03 -3.10 2.14", "C 1.01 -1.98 2.05", "C 2.33 -2.47 2.65", "C 1.18 -1.53 0.59", "H -0.22 -3.39 3.17", "H -0.98 -2.80 1.69", "H 0.34 -3.98 1.60", "H 0.66 -1.14 2.67", "H 3.09 -1.69 2.65", "H 2.72 -3.31 2.06", "H 2.20 -2.82 3.68", "H 1.14 -2.45 -0.01", "H 2.22 -1.17 0.47", "C -2.91 1.65 1.61", "C -4.27 -0.44 1.42", "H -2.18 2.31 1.14", "H -3.83 2.21 1.77", "H -2.51 1.39 2.60", "H -3.53 0.73 -0.19", "H -5.21 0.12 1.48", "H -4.45 -1.36 0.85", "H -3.99 -0.75 2.43", "H -2.16 -1.44 0.21", "H -1.55 -0.70 1.64", "C 2.04 3.78 1.15", "C 1.99 2.28 0.84", "C 0.53 1.78 0.77", "H 3.07 4.16 1.11", "H 1.43 4.36 0.45", "H 1.65 3.98 2.15", "H 2.48 2.13 -0.12", "H 2.81 0.45 1.68", "H 3.82 1.87 1.94", "H 2.35 1.65 2.88", "H 0.14 1.76 1.80", "H -0.08 2.56 0.29", "H 0.92 0.84 -2.05", "H 2.27 -1.69 -1.33", "Al 0.52 -1.31 -3.06", "H -2.24 -0.11 -1.32", "H -0.26 -2.67 -1.31", "H 1.30 3.10 -1.30", "H -1.34 2.06 -1.27", "H 2.41 5.09 -1.31", "H -4.76 -1.10 -1.30", "Al -1.33 0.79 -3.42", "H 3.33 0.39 -1.33", "O -4.40 1.81 -2.16", "O -2.43 -0.19 -2.27", "O 2.08 -1.78 -2.27", "O 2.96 0.69 -2.16", "H -2.74 -2.25 -2.13", "H -3.65 2.43 -2.14", "H 1.75 -3.81 -2.14", "O 1.15 2.90 -2.22", "O 3.69 3.35 -2.15", "O -1.53 2.24 -2.20", "O -0.62 -2.39 -2.16", "O -0.85 -0.80 -4.28", "O 1.62 -0.32 -4.28"]}, "run_times": ["the ground state of a slab in VASP, in PBEsol and then r²SCAN and then HSE06, with its answer to a field (194 atoms): 2,392 s on 16 vCPUs (AMD EPYC).", "a core hole of a slab in VASP, in PBEsol and then r²SCAN and then HSE06, 5 runs (194 atoms): 998 to 1,446 s each on 16 vCPUs (AMD EPYC, Intel Xeon)."]}